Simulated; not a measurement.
{"formula": "Nd2HfS5", "space_group": "Pnma", "property": "lattice thermal conductivity", "of": {"temperature_K": 300}, "method": {"name": "the phonons' Boltzmann equation with three-phonon, four-phonon and isotope scattering, and wave-like tunnelling between branches, on forces from r²SCAN", "program": "Our DFT code, phono3py 4.13 and FourPhonon 1.3, with our own scripts for the force constants", "known_error": "In our test of r²SCAN near 300 K on 44 crystals that are bonded in three dimensions, it lay typically 13% above single crystals' measured values and 50% above polycrystals', and one in ten was off by a factor of 2."}, "notes": ["The crystal is taken as perfectly ordered, and any mixing of its elements on one kind of site, as in a solid solution, would usually lower the conductivity, and greatly if their masses differ widely.", "The conductivity is a mean over directions, for the perfect lattice as it is at 0 K, whether or not that survives to this temperature.", "The force constants were fitted to the forces in 46 randomly displaced supercells, with Born charges found by perturbation theory in our DFT code with r²SCAN.", "The strongest bonds set the cubic forces' share, which says little of a loosely held atom.", "The carriers' medians are weighted by the heat that each mode carries, and that of the free path needn't be the product of the other two. These medians follow whichever modes still carry the heat, so more scattering can raise them.", "Branches are counted from the lowest at each wavevector.", "The phonons' mesh has 175 wavevectors, and a listed mode's share of the heat is that of all its equivalent wavevectors together. The modes nearest Γ also stand for the longer waves that the mesh misses, so their shares, and those of the lowest frequencies, depend on the mesh.", "Tunnelling between branches is in the conductivity, and is left out of the shares of the heat and of the medians.", "The 4f levels of Nd, which scatter phonons and hold heat in a real crystal, are left out.", "Wavevectors q are in the reciprocal axes of the conventional cell.", "Our tests of these vibrations against measurement had no crystal with a partly filled 4f shell in the core.", "The values leave out spin–orbit coupling.", "The remaining notes are on the crystal's structure and ground state.", "Nd is calculated as trivalent, with its 4f electrons held in the core, so their moment and levels are left out. Its PAW file is pslibrary's, regenerated with an added f projector that was set by agreement with VASP.", "The gap in r²SCAN is typically 20 to 30% too narrow, by our tests.", "The ground state's values with spin–orbit coupling are our DFT code's without it, plus the changes that VASP finds in r²SCAN, since our DFT code can't add it with our PAW files that hold 4f electrons in the core."], "values": {"conductivity_W_per_m_K": 3.0, "conductivity_by_axis_W_per_m_K": {"a": 2.2, "b": 3.6, "c": 3.1}, "isotopically_pure_conductivity_W_per_m_K": 3.0, "conductivity_in_100_nm_grains_W_per_m_K": 2.0, "conductivity_by_axis_within_one_100_nm_grain_W_per_m_K": {"a": 1.5, "b": 2.5, "c": 2.1}, "frequency_below_which_heat_is_carried_in_100_nm_grains_cm-1": {"50%": 54, "90%": 133}, "percent_of_heat_by_the_lowest_three_branches_in_100_nm_grains": 57, "lattice_thermal_diffusivity_mm2_per_s": 1.7, "isochoric_heat_capacity_MJ_per_m3_K": 1.78, "heat_carriers": {"median_free_path_nm": 40, "median_speed_km_per_s": 2.4, "median_lifetime_ps": 15, "percent_of_heat_capacity_that_carries_half_the_heat": 0.63}, "frequency_below_which_heat_is_carried_cm-1": {"50%": 44, "90%": 111}, "percent_of_heat_by_frequency_cm-1": {"0 to 20": 6, "20 to 40": 34, "40 to 60": 31, "60 to 80": 9, "80 to 100": 6, "100 to 120": 5, "120 to 140": 2, "140 to 160": 2, "over 160": 4}, "percent_of_heat_by_branch": {"1": 26, "2": 20, "3": 23, "4": 2, "5": 3, "6": 1, "7 to 96": 24}, "modes_that_carry_the_most_heat": [{"branch": 3, "at": "q = (0, 1/5, 0)", "equivalent_wavevectors": 2, "frequency_cm-1": 43, "speed_km_per_s": 4.8, "lifetime_ps": 36, "percent_of_heat": 4.9}, {"branch": 3, "at": "q = (1/5, 1/5, 0)", "equivalent_wavevectors": 4, "frequency_cm-1": 52, "speed_km_per_s": 4.5, "lifetime_ps": 18, "percent_of_heat": 3.2}, {"branch": 3, "at": "q = (0, 0, 1/7)", "equivalent_wavevectors": 2, "frequency_cm-1": 31, "speed_km_per_s": 4.6, "lifetime_ps": 33, "percent_of_heat": 3.1}, {"branch": 3, "at": "q = (1/5, 0, 0)", "equivalent_wavevectors": 2, "frequency_cm-1": 24, "speed_km_per_s": 3.8, "lifetime_ps": 53, "percent_of_heat": 2.8}, {"branch": 3, "at": "q = (0, 1/5, 1/7)", "equivalent_wavevectors": 4, "frequency_cm-1": 55, "speed_km_per_s": 4.7, "lifetime_ps": 14, "percent_of_heat": 2.8}, {"branch": 3, "at": "q = (1/5, 0, 1/7)", "equivalent_wavevectors": 4, "frequency_cm-1": 37, "speed_km_per_s": 3.8, "lifetime_ps": 25, "percent_of_heat": 2.7}, {"branch": 1, "at": "q = (1/5, 1/5, 1/7)", "equivalent_wavevectors": 8, "frequency_cm-1": 28, "speed_km_per_s": 2.3, "lifetime_ps": 30, "percent_of_heat": 2.4}, {"branch": 1, "at": "q = (1/5, 0, 0)", "equivalent_wavevectors": 2, "frequency_cm-1": 14, "speed_km_per_s": 2.4, "lifetime_ps": 100, "percent_of_heat": 2.2}], "heat_capacity_weighted_anharmonic_linewidth_percent_of_frequency": 1.9, "cubic_forces_at_classical_thermal_displacements_percent_of_harmonic": 15, "four_phonon_percent_of_heat_carrying_phonons_scattering": 3, "tunnelling_percent_of_conductivity": 9}, "structure": {"cell": {"a": 11.616, "b": 7.995, "c": 7.384}, "sites": [["Nd", "8d", 0.1756, 0.001, 0.0371], ["Hf", "4c", 0.4929, 0.25, 0.0725], ["S", "4c", 0.2053, 0.25, 0.3244], ["S", "4c", 0.3161, 0.25, 0.8457], ["S", "4c", 0.4951, 0.25, 0.4417], ["S", "8d", 0.0839, 0.0345, 0.6658]], "relaxed_in": "r²SCAN", "starting_structure": "a calculated one from the Materials Project"}, "ground_state": {"method": "r²SCAN", "program": "our DFT code", "energy_above_hull_meV_per_atom": 0, "magnetic_order_without_4f_moments": "none"}, "notes_on_the_results": {"notes": ["The conductivity would be 3% higher without four-phonon scattering, and unchanged in the relaxation-time approximation.", "Our own correction for the longest sound waves, which phono3py's mesh samples poorly, gives 16% of the conductivity.", "The grains' walls are taken to scatter every phonon. The conductivity in grains includes 0.28 W/(m K) of tunnelling, which was calculated again with the walls' scattering added to the modes' widths. The values by axis within one grain include tunnelling.", "Tunnelling isn't calculated again for the mean values without four-phonon scattering and with one isotope of each element, but is held at 0.28 W/(m K).", "By the fitted force constants, the lowest optical mode at Γ is 57 cm⁻¹, moving the atoms mostly along c, with 83% of its kinetic energy on Nd and 15% on S; and the lowest mode of the waves that double the cell, at q = (1/2, 0, 0), is 33 cm⁻¹, moving the atoms mostly along c, with 55% of its kinetic energy on Nd, 23% on Hf and 22% on S. Under 40 cm⁻¹ the fit can be off by tens of cm⁻¹, and can hide a weak instability. A mode can be low because its atoms are heavy, so these shares needn't show which atom is held most loosely.", "A separate calculation of its harmonic spectrum, by frozen waves, found no imaginary mode at its own wavevectors."]}, "run_times": {"this_property": ["Drawing of randomly displaced supercells: 2 s on 4 vCPUs (AMD EPYC).", "Our DFT code, r²SCAN single point, 50 runs: from 21 s (96 atoms, 4 k-points) to 2.0 min (160 atoms, 2×2×2 k-mesh) on 16 vCPUs, summing to 35 min.", "Our DFT code, r²SCAN DFPT permittivity and Born charges with their ground state (32 atoms, 36 k-points, 144-point k-mesh for the field's response in a reduced basis): 12 min on 16 vCPUs (AMD EPYC).", "phono3py and FourPhonon, phonon Boltzmann transport with three-phonon scattering and randomly sampled four-phonon processes, after a fit of force constants to given forces (32 atoms, 175 three-phonon q-points): 7.7 min on 16 vCPUs (AMD EPYC).", "Together these used 15 vCPU-hours."]}}